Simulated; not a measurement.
{"formula": "Tl3Pb2SbS6", "space_group": "C2/m", "property": "refractive index and optical absorption", "method": {"name": "r²SCAN+rVV10 by independent particles, moved to HSE06's gap, without excitons, local fields, phonons or spin–orbit coupling", "program": "dft", "known_error": "In our tests on 54 crystals with direct gaps over 1.2 eV, it missed the refractive index measured below the gap by 3% on average, while Abbe numbers were about a quarter too high, and absorption near the edge was often only half the measured."}, "notes": ["If p, d or f levels of Tl, Pb and Sb form a band edge, spin–orbit coupling mixes them, which can brighten a weak or forbidden transition, though not one that parity forbids, and can shrink the spread between polarisations.", "Coordinates of k are in the reciprocal axes of the conventional cell.", "The remaining notes are on the crystal's structure and ground state.", "Without spin–orbit coupling, the gap in r²SCAN+rVV10 of a compound of Pb, Bi or Po can be far wider than the real one, as it is in PbTe and Bi₂Te₃."], "caution": "Some of these results are doubtful; see the notes after them.", "values": {"refractive_index_at_long_wavelengths": 3.44, "electronic_permittivity": 11.9, "refractive_index_at_589_nm": 3.07, "refractive_index_at_589_nm_by_polarisation": {"at 38° from c": 2.8, "along b": 3.19, "at 20° from a": 3.23}, "birefringence_at_long_wavelengths": 0.167, "birefringence_at_589_nm": 0.434, "abbe_number": null, "onset_of_direct_absorption_at_1_per_μm_eV": 0.9, "onset_above_band_gap_eV": 0.32, "onset_of_direct_absorption_at_10_per_μm_eV": 1.37, "direct_absorption_at_589_nm_per_μm": 11, "efficiency_of_an_ideal_solar_cell_0.5_μm_thick_by_direct_absorption_percent": 14.4}, "structure": {"cell": {"a": 7.259, "b": 12.113, "c": 7.503, "beta": 107.32}, "sites": [["Tl", "2a", 0, 0, 0], ["Tl", "4g", 0, 0.322, 0], ["Pb", "4h", 0, 0.1646, 0.5], ["Sb", "2d", 0, 0.5, 0.5], ["S", "4i", 0.2894, 0, 0.7289], ["S", "8j", 0.211, 0.354, 0.7026]], "relaxed_in": "r²SCAN+rVV10", "starting_structure": "a calculated one from the Alexandria database"}, "ground_state": {"method": "r²SCAN+rVV10", "program": "dft", "energy_above_hull_meV_per_atom": 32, "magnetic_order": "none"}, "notes_on_the_results": {"notes": ["Every transition is moved up by 0.38 eV, which makes the least direct gap 0.89 eV, as in HSE06. The band gap in HSE06 is 0.58 eV, and without phonons nothing is absorbed between the two.", "The transition across r²SCAN+rVV10's least direct gap, at a point near k = (0.55, 0.25, 0.08), is weak: its Kane energy 2|p|²/m is 0.15 eV, as a mean over polarisations. The first transition at that point whose mean Kane energy is 1 eV or more lies 2.24 eV higher.", "Some polarisation reaches 1 per μm at 0.89 eV, and at 1.14 eV all of them do, a spread of 0.25 eV. The first polarisation lies along a and the last along b, 90° apart.", "Up to 8 eV, the mean ε₂, smoothed by 0.1 eV, has peaks of 7.7 at 1.6 eV and 17 at 4.3 eV.", "Light of 589 nm lies above the direct gap, so the index there is the real part of a complex one, which we haven't tested and which can change fast with the wavelength. The mean index rises by 0.5232 from 656 to 486 nm, for an Abbe number of 4.0, which doesn't count, since the crystal absorbs at or near those wavelengths.", "Sunlight (AM1.5G) offers 63.2 mA/cm² above the band gap of 0.58 eV, of which a film 500 nm thick on a mirror, with no reflection at its front, absorbs 50.7 by direct transitions. With only the radiative loss of a perfect absorber with that gap, a film's efficiency would be 14.4%.", "The onsets share the error of HSE06's gap. In our tests on 27 semiconductors to which it gave under 1 eV, HSE06 missed the measured gap by 0.2 eV on average."]}, "run_times": {"this_property": ["HSE06 single point with band energies, 3 runs (12 atoms, 63 k-points): from 49 s (bands at 15 k-points) to 58 s (bands at 9 k-points) on 16 vCPUs (Intel Xeon), summing to 2.7 min.", "r²SCAN+rVV10 single point with independent-particle optics (12 atoms, 5×5×5 k-mesh, 116 bands, k·p interpolation between the k-points): 21 s on 16 vCPUs (AMD EPYC).", "r²SCAN+rVV10 single point with independent-particle optics (12 atoms, 5×5×5 k-mesh, 1 k-point for the optics, 19 empty bands): 8 s on 16 vCPUs (AMD EPYC).", "Together these used 50 vCPU-minutes."]}}